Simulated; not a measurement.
{"formula": "C9H6FNO3S", "space_group": "P-1", "property": "spin–orbit splittings at the band edges", "method": {"name": "r²SCAN with spin–orbit coupling", "program": "dft", "known_error": "In our tests on 11 semiconductors with no atom heavier than tellurium, r²SCAN's split-off energies were typically 5% under the measured ones (in Carrier and Wei, arXiv:cond-mat/0403409), while its gaps are usually too narrow, and its spin splittings have had only one test against measurement (Sakano et al., arXiv:1205.3005)."}, "notes": ["The bands, and so the gap, were made self-consistent with spin–orbit coupling, with no atom moved.", "The crystal has an inversion, which with time reversal keeps every level twofold, so no band's spins are split.", "Coordinates of k are in the reciprocal axes of the conventional cell.", "The remaining notes are on the crystal's structure and ground state.", "In a crystal of molecules, the gap in r²SCAN+rVV10 was typically 35 to 45% narrower than by G₀W₀ in our tests."], "structure": {"cell": {"a": 5.508, "b": 7.437, "c": 11.375, "alpha": 72, "beta": 76.8, "gamma": 86.61}, "sites": [["C", "2i", 0.0536, 0.2794, 0.2341], ["C", "2i", 0.0668, 0.2384, 0.4675], ["C", "2i", 0.1006, 0.1673, 0.685], ["C", "2i", 0.1348, 0.7578, 0.2848], ["C", "2i", 0.1704, 0.6884, 0.5017], ["C", "2i", 0.1736, 0.2361, 0.3381], ["C", "2i", 0.2011, 0.1654, 0.5621], ["C", "2i", 0.2351, 0.2482, 0.1406], ["C", "2i", 0.2695, 0.686, 0.3785], ["H", "2i", 0.1368, 0.6806, 0.7685], ["H", "2i", 0.2145, 0.7571, 0.1887], ["H", "2i", 0.2054, 0.1071, 0.7577], ["H", "2i", 0.2772, 0.6327, 0.574], ["H", "2i", 0.3827, 0.1046, 0.54], ["H", "2i", 0.4529, 0.6281, 0.355], ["O", "2i", 0.2588, 0.0709, 0.9729], ["O", "2i", 0.3871, 0.4082, 0.8957], ["O", "2i", 0.4476, 0.1922, 0.1787], ["N", "2i", 0.4073, 0.1863, 0.3052], ["S", "2i", 0.2373, 0.2553, 0.9856], ["F", "2i", 0.0416, 0.6843, 0.0112]], "relaxed_in": "r²SCAN+rVV10", "starting_structure": "a measured one from the Crystallography Open Database"}, "values": {"r²SCAN_gap_without_the_coupling_eV": 3.28, "r²SCAN_gap_with_the_coupling_eV": 3.28, "valence_top_at": "zone-boundary point k = (0.5, 0.5, 0.5)", "conduction_bottom_at": "zone-boundary point k = (0.5, 0.5, 0.5)", "valence_spin_splitting_meV": 0, "valence_spin_splitting_coefficient_α_eV_Å": 0, "conduction_spin_splitting_meV": 0, "conduction_spin_splitting_coefficient_α_eV_Å": 0}, "ground_state": {"method": "r²SCAN+rVV10", "program": "dft", "energy_above_hull_meV_per_atom": 385, "magnetic_order": "none"}, "notes_on_the_results": {"notes": ["Without the coupling, neither edge is a threefold level that lies clear of the other bands, so no split-off energy is given.", "The remaining notes are on the crystal's structure and ground state.", "Its volume ends 11% smaller and its cell's b ends 7% shorter than in the measured structure from which it began. The calculation leaves out thermal and zero-point expansion."]}, "run_times": {"this_property": ["r²SCAN single point, 2 runs (42 atoms): 6 s (24 k-points) and 13 s (105 k-points) on 16 vCPUs (AMD EPYC).", "r²SCAN single point with band energies, 2 runs (42 atoms, 24 k-points): 7 s (bands at 24 k-points) and 35 s (bands at 126 k-points) on 16 vCPUs.", "r²SCAN+SOC single point with band energies (42 atoms, 24 k-points, with a search for the band edges over many further k-points): 16 s on 16 vCPUs (AMD EPYC).", "Together these used 21 vCPU-minutes."]}}